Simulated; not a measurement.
{"formula": "HfFe3P2", "space_group": "C2/m", "property": "magnetic ground state among collinear orders", "method": {"name": "r²SCAN", "program": "dft", "known_error": "On metals of V to Ni other than oxides and halides in our tests, it told rightly whether a magnet has a net moment or is an antiferromagnet in 82 of 96, made strong magnets' net moments 14% too large on average, and gave moments to 13 of 22 that have no magnetic order. Its competing phases and elements may have used any of our builds. Put on one zero, their energies agreed within 0.13 meV per atom in nine of ten, but about one magnetic run in fifty ended in another state."}, "notes": ["The moments are spins alone, and a site's is that within a sphere whose radius is about 0.4 of its atom's shortest bond.", "A label such as Hf1 counts that element's sites, in the structure's order.", "The values with spin–orbit coupling rest on a further run, with no atom moved and the spins started along c. All the others leave it out.", "Moments that are too large can reverse the polarisation's sign, as they do in iron.", "r²SCAN puts the magnetic metals Cr, Fe and Co too low in energy beside many of their compounds, so one that has been made can seem unstable, most of all where that element is among its competing phases.", "In our tests r²SCAN made most magnetic metals' net moments too large, a few by over half. A weak moment can be several times too large, and even a large one may not be real.", "In square sheets of Fe in tetrahedra, r²SCAN gives moments that are too large, and often a gap. Real crystals with such sheets are mostly metals, with smaller moments or, as in FeSe and LiFeAs, no magnetic order."], "caution": "Some of these results are doubtful; see the notes after them.", "structure": {"cell": {"a": 14.591, "b": 3.657, "c": 8.773, "beta": 105.73}, "sites": [["Hf", "2a", 0, 0, 0], ["Hf", "4i", 0.1597, 0, 0.7043], ["Fe", "2d", 0, 0.5, 0.5], ["Fe", "4i", 0.0393, 0, 0.3529], ["Fe", "4i", 0.2119, 0, 0.3918], ["Fe", "4i", 0.3201, 0, 0.0257], ["Fe", "4i", 0.3815, 0, 0.796], ["P", "4i", 0.1991, 0, 0.1354], ["P", "4i", 0.3534, 0, 0.5358], ["P", "4i", 0.458, 0, 0.2066]], "relaxed_in": "r²SCAN", "starting_structure": "a calculated one from the Alexandria database"}, "values": {"magnetic_order": "ferrimagnetic", "kind_of_order_is_decided_in_this_method": false, "net_moment_μB_per_formula_unit": 0.38, "magnetisation_T": 0.059, "site_moments_μB": {"Hf1": 0.1, "Fe1": 2.17, "Fe2": 2.2, "Fe3": 0.56, "Fe4": -1.45, "Fe5": -1.92, "P1": 0.04}, "spin_polarisation_at_fermi_level_percent": -37, "with_spin_orbit": {"sizes_of_spin_moments_μB": {"Fe": {"from": 0.55, "to": 2.2}}, "net_spin_moment_μB_per_formula_unit": 0.38}, "without_it_on_the_same_k_points": {"sizes_of_spin_moments_μB": {"Fe": {"from": 0.56, "to": 2.21}}, "net_spin_moment_μB_per_formula_unit": 0.38}, "list_of_orders": [{"order": "the ground state's order (spins opposed in none of the Fe4–Fe5 pairs at 2.37 Å, none of the Fe2–Fe3 pairs at 2.46 Å, all of the Fe3–Fe5 pairs at 2.61 Å, none of the Fe3–Fe3 pairs at 2.65 Å and none of the Fe4–Fe4 pairs at 2.68 Å)", "energy_meV_per_magnetic_atom": -23}, {"order": "spins opposed in none of the Fe4–Fe5 pairs at 2.37 Å, none of the Fe2–Fe3 pairs at 2.46 Å, all of the Fe3–Fe5 pairs at 2.61 Å, all of the Fe3–Fe3 pairs at 2.65 Å and all of the Fe4–Fe4 pairs at 2.68 Å", "energy_meV_per_magnetic_atom": -21}, {"order": "spins opposed in none of the Fe4–Fe5 pairs at 2.37 Å, none of the Fe2–Fe3 pairs at 2.46 Å, none of the Fe3–Fe5 pairs at 2.61 Å, none of the Fe3–Fe3 pairs at 2.65 Å and all of the Fe4–Fe4 pairs at 2.68 Å", "energy_meV_per_magnetic_atom": -15.6}, {"order": "parallel spins (1.3 to 2.5 μB on only 7/9 of the Fe)", "energy_meV_per_magnetic_atom": 0}, {"order": "spins opposed in all of the Fe4–Fe5 pairs at 2.37 Å, none of the Fe2–Fe3 pairs at 2.46 Å, all of the Fe3–Fe5 pairs at 2.61 Å, none of the Fe3–Fe3 pairs at 2.65 Å and none of the Fe4–Fe4 pairs at 2.68 Å", "energy_meV_per_magnetic_atom": 49}]}, "ground_state": {"method": "r²SCAN", "program": "dft", "energy_above_hull_meV_per_atom": 37}, "notes_on_the_results": {"notes": ["By their coarse meshes of k-points, the list's energies can be several meV off.", "The polarisation is averaged over about 0.1 eV, and is negative since it favours the minority spin.", "The magnetic order is undecided, since the lowest states are too close to rank with confidence. One of them has opposed spins and no net moment, and the values are for another. Spins are parallel out to 2.45 Å, and opposed in all of the Fe3–Fe5 pairs at 2.59 Å and in none of the Fe3–Fe3 pairs at 2.65 Å.", "This is the lowest state found from 62 collinear starts. The list's distances and energies, per Fe, are from rougher runs with fewer k-points, on the structure relaxed from parallel spins. With the two compared states relaxed and with the full k-points, this state lies 28 meV per Fe below parallel spins. The list leaves out further states, from −15.2 up."]}}